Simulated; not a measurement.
{"formula": "HfNbC2", "space_group": "R-3m", "property": "electric field gradients and quadrupole couplings", "method": {"name": "r²SCAN", "program": "dft", "known_error": "In our tests on 74 crystals, 83 quadrupole couplings of various elements lay typically 10% from the measured ones, and within 25% four times in five, though small ones can be far off."}, "notes": ["The gradients are for atoms at rest. Vzz is the tensor's principal value of largest size. A coupling is the size of eQVzz/h, for the isotope's tabulated quadrupole moment Q (Stone, IAEA, INDC(NDS)-0833, 2021).", "Spin–orbit coupling is left out, which can move the gradients at and beside Hf. In our tests it moved some heavy elements' by next to nothing, and Bi's in Bi₂Se₃ by over half."], "caution": "Some of these results are doubtful; see the notes after them.", "values": {"sites": {"Hf": {"Vzz_1e21_V_per_m2": 3.32, "asymmetry": 0.0, "isotope": "177Hf", "quadrupole_coupling_size_MHz": 271, "highest_NQR_line_MHz": 58.0}, "Nb": {"Vzz_1e21_V_per_m2": -2.35, "asymmetry": 0.0, "Vzz_axis": "along c", "isotope": "93Nb", "quadrupole_coupling_size_MHz": 18.2, "highest_NQR_line_MHz": 3.03}, "C": {"Vzz_1e21_V_per_m2": -0.12, "asymmetry": 0.0}}}, "structure": {"cell": {"a": 3.218, "c": 15.81}, "sites": [["Hf", "3a", 0, 0, 0], ["Nb", "3b", 0, 0, 0.5], ["C", "6c", 0, 0, 0.2477]], "relaxed_in": "r²SCAN", "starting_structure": "a calculated one from the Materials Project"}, "ground_state": {"method": "r²SCAN", "program": "dft", "energy_above_hull_meV_per_atom": 0, "magnetic_order": "none"}, "notes_on_the_results": {"notes": ["By Löwdin's projections, Nb's d orbitals hold 3.84 electrons, and dxy + dx²−y² − (dxz + dyz)/2 − dz² is −0.04, with z along the axis of Vzz. These counts move charge from anions to cations, so they compare only between sites with like neighbours, and to about 0.03 electron. A positive imbalance makes Vzz more positive, but uneven p orbitals, which aren't counted, often outweigh it.", "At Hf and C, a coarser mesh of k-points may change the gradient by up to a quarter, or by 0.04 × 10²¹ V/m² where it is small."]}, "run_times": {"this_property": ["r²SCAN single point with electric field gradients (4 atoms, 21,952 k-points): 16 s on 16 vCPUs (AMD EPYC).", "r²SCAN single point with electric field gradients (4 atoms, 8,788 k-points): 36 s on 4 vCPUs (Intel Xeon).", "r²SCAN single point (4 atoms, 5,324 k-points): 11 s on 4 vCPUs (AMD EPYC).", "Together these used 7.4 vCPU-minutes."]}}